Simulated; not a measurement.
{"formula": "CaRh4P2", "space_group": "P4_2/mnm", "property": "optical response and colour of a metal", "method": {"name": "r²SCAN", "program": "dft", "known_error": "In our tests on 21 metals, its reflectance near 633 nm missed the measured one by 4 percentage points in the median, but by 19 to 28 in copper, TiN and AuAl₂, and in an earlier test by 38 in VN."}, "notes": ["The spectrum is that of independent particles, without local fields or spin–orbit coupling. The free electrons' damping isn't calculated, but taken as 0.1 eV. The transitions between bands are smeared by 0.1 eV, and their lifetimes, which would smooth peaks and dips, are left out.", "A reflectance is a flat surface's at normal incidence, and the colour is that of its mirror reflection in daylight. They and ε are means over polarisations. The film is free-standing and has that mean ε, and the sunlight is AM1.5G. The sphere is far smaller than the wavelength, and a value for a range is a mean over photon energy.", "The lowest plasmon is taken as the first energy at which ε₁ rises through zero with an ε₂ under 2, or under 5 if that zero is sharp. The strongest peak of energy loss can lie far higher. Over 8 eV ε₁ often grazes zero, so the plasmon can be many eV wide, and another zero could have counted. Its energy hasn't been tested against measurement."], "structure": {"cell": {"a": 7.595, "c": 3.64}, "sites": [["Ca", "2a", 0, 0, 0], ["Rh", "8i", 0.1746, 0.571, 0], ["P", "4f", 0.2661, 0.2661, 0]], "relaxed_in": "r²SCAN", "starting_structure": "a calculated one from the Alexandria database"}, "values": {"unscreened_plasma_energy_of_free_electrons_eV": 4.2, "least_unscreened_plasma_energy_over_polarisations_eV": 3.22, "polarisation_of_plasmon_and_onset": "along c", "lowest_plasmon_eV": 17.69, "interband_onset_eV": null, "reflectance_percent": {"450 nm": 61, "550 nm": 63, "633 nm": 63, "650 nm": 63}, "permittivity_at_633_nm": {"ε1": -4.7, "ε2": 31}, "interband_ε2": {"0.5 eV": 58, "0.75 eV": 41, "1 eV": 34, "1.25 eV": 29, "1.5 eV": 31, "2 eV": 30, "3 eV": 10, "5 eV": 5.8}, "plasmonic_quality_−ε1/ε2_at_633_nm": 0.15, "colour_CIELAB": {"L*": 84, "a*": 0, "b*": 2, "C*": 2}, "sunlight_absorbed_by_an_opaque_piece_percent": 38, "daylight_through_a_10_nm_film_percent": 18, "width_of_hyperbolic_range_eV": 0.0, "absorption_of_a_small_sphere_in_water_um2_per_um3": {"400 to 700 nm": 16, "700 to 1350 nm": 4.2}, "mean_interband_ε2_from_800_to_2500_nm": 36}, "ground_state": {"method": "r²SCAN", "program": "dft", "energy_above_hull_meV_per_atom": 44, "magnetic_order": "none"}, "notes_on_the_results": {"notes": ["The free electrons' plasma energy is 4.20 eV (3.2 across c and 5.7 along c). The plasmon is given for light polarised along c, where the crystal conducts best. That polarisation's ε₁ first rises through zero at 4.01 eV, but with an ε₂ of 7.2 that is too damped to count as a plasmon. The lowest zero that is sharp, or has little loss, is the plasmon at 17.69 eV.", "For light polarised along c, the ε₂ of the transitions between bands is already over 1 at 0.3 eV, the lowest energy that is looked at, so no onset is given. A clear window, in which it stays under 1 just above the plasmon, is looked for only where the plasmon lies under 5 eV.", "The absorption of a small sphere of it in water has no strong, clear peak between 0.5 and 5 eV, but rises to 56 μm² per μm³ by 5 eV. The sphere's plasmon needs ε₁ near −3.5 and a small ε₂.", "From 0.70 eV to 1.87 eV, ε₁ is negative for one polarisation and positive for another, and that is the widest of several such stretches. But to count as hyperbolic it has to be larger in size than ε₂ in both, and no such range is 0.05 eV wide. Within that stretch it comes nearest at 1.33 eV, where ε is 9.5 + 29i across c and −8.8 + 28i along c."]}, "run_times": {"this_property": ["r²SCAN single point with independent-particle optics (14 atoms, 256 k-points, 206 bands, k·p interpolation between the k-points): 3.1 min on 4 vCPUs (Intel Xeon)."]}}